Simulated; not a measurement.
{"formula": "HfO2", "space_group": "Pbca", "property": "Seebeck coefficient against doping and temperature", "of": {"carriers": "holes"}, "method": {"name": "Boltzmann equation at a constant relaxation time, on r²SCAN's bands with spin–orbit coupling", "program": "The DFT code and BoltzTraP2 26.3.1", "known_error": "In our only tests with gaps over 1 eV in r²SCAN, on three oxides and TiCoSb, whose gaps reach 2.2 eV, it fell short of all 14 measured coefficients, typically by a third. Our checks add no k-points between the lines that a note describes, so a value can occasionally be off by several times what they show, above all where many bands cross near an edge, as in a supercell."}, "notes": ["Each mass is that of one parabolic band with as many holes and the same conductivity or Seebeck coefficient.", "The values without an axis are for grains of all orientations side by side.", "While one sign of carrier conducts, the coefficient depends on how the relaxation time changes with energy, and not on its length. The second set of values has scattering in proportion to the density of states, which in doped crystals missed measurements by more, nearly always falling short, and sometimes had the wrong sign.", "Doping only moves the Fermi level in the static crystal's bands, which is crude at 10²¹ per cm³. Phonon drag and polarons are left out, and whether the crystal can be so doped or so heated isn't calculated.", "The remaining notes are on the crystal's structure and ground state.", "The measured crystal that matches it was made under high pressure, and may be only metastable at normal pressure.", "A real form can lie above another if it is made at high pressure or temperature. DFT can also misrank two forms, as r²SCAN puts rutile above anatase, and hcp Co above bcc.", "The gap in r²SCAN is typically 20 to 30% too narrow, by our tests."], "caution": "Some of these results are doubtful; see the notes after them.", "values": {"net_doping_per_cm3": [1e+18, 1e+19, 1e+20, 1e+21], "seebeck_coefficient_microvolt_per_K": {"300 K": [714, 516, 319, 137], "600 K": [813, 614, 417, 228], "900 K": [868, 670, 472, 277]}, "seebeck_coefficient_with_scattering_by_density_of_states_microvolt_per_K": {"300 K": [660, 462, 269, 92], "600 K": [750, 552, 355, 166], "900 K": [810, 612, 414, 222]}, "seebeck_coefficient_by_axis_microvolt_per_K": {"a": {"300 K": [704, 505, 308, 119], "600 K": [781, 582, 385, 192], "900 K": [842, 644, 446, 253]}, "b": {"300 K": [null, null, null, null], "600 K": [866, 668, 473, 301], "900 K": [940, 742, 544, 350]}, "c": {"300 K": [726, 528, 331, 149], "600 K": [820, 621, 424, 232], "900 K": [864, 665, 467, 271]}}, "conductivity_over_relaxation_time_1e18_per_ohm_m_s": {"300 K": [0.009, 0.09, 0.89, 8.0], "600 K": [0.0072, 0.072, 0.72, 6.8], "900 K": [0.0061, 0.061, 0.61, 5.9]}, "conductivity_over_relaxation_time_by_axis_1e18_per_ohm_m_s": {"a": {"300 K": [0.0093, 0.092, 0.91, 7.9], "600 K": [0.0062, 0.062, 0.62, 5.5], "900 K": [0.0046, 0.046, 0.45, 4.2]}, "b": {"300 K": [null, null, null, null], "600 K": [0.002, 0.02, 0.2, 1.9], "900 K": [0.0023, 0.023, 0.23, 2.4]}, "c": {"300 K": [0.015, 0.15, 1.5, 15], "600 K": [0.013, 0.13, 1.3, 13], "900 K": [0.012, 0.12, 1.1, 11]}}, "fermi_level_below_the_valence_band_top_eV": {"300 K": [-0.15, -0.09, -0.03, 0.05], "600 K": [-0.36, -0.24, -0.12, 0.01], "900 K": [-0.6, -0.42, -0.24, -0.05]}, "conductivity_mass_in_electron_masses": {"300 K": [3.1, 3.1, 3.2, 3.5], "600 K": [3.9, 3.9, 3.9, 4.1], "900 K": [4.6, 4.6, 4.6, 4.8]}, "seebeck_mass_in_electron_masses": {"300 K": [5.5, 5.5, 5.5, 5.4], "600 K": [5.9, 5.9, 5.9, 6.1], "900 K": [6.1, 6.1, 6.1, 6.1]}, "highest_power_factor_over_relaxation_time_1e10_W_per_m_K2_s": {"300 K": 15, "600 K": 35, "900 K": 46}, "doping_at_that_power_factor_per_cm3": {"300 K": 8e+20, "600 K": 1e+21, "900 K": 1e+21}, "seebeck_coefficient_at_that_power_factor_microvolt_per_K": {"300 K": 150, "600 K": 228, "900 K": 277}, "gap_of_these_bands_eV": 4.82}, "structure": {"cell": {"a": 5.063, "b": 10.012, "c": 5.23}, "sites": [["Hf", "8c", 0.2453, 0.1155, 0.0351], ["O", "8c", 0.0023, 0.0229, 0.7385], ["O", "8c", 0.1275, 0.7102, 0.3742]], "relaxed_in": "r²SCAN", "starting_structure": "a measured one from the Crystallography Open Database"}, "ground_state": {"method": "r²SCAN", "program": "dft", "energy_above_hull_meV_per_atom": 15, "magnetic_order": "none"}, "notes_on_the_results": {"notes": ["The bands have a gap of 4.82 eV, against a gap of 4.83 eV without spin–orbit coupling.", "Within 0.3 eV of their top, the valence bands have maxima at Γ (one valley), at a point near k = (0, 0, 0.07) (2 valleys, 0.02 eV lower), at the zone-boundary point k = (0, 0.5, 0) (one valley, 0.10 eV lower), at the zone-boundary point k = (0.5, 0, 0) (one valley, 0.21 eV lower) and further off at other points. Here k is in the reciprocal axes of the conventional cell. Valleys with a barrier of under 15 meV between them count as one. Where two bands cross, the interpolation can make the crossing look like a valley.", "The sums count the calculated bands' states within 1.2 eV of the band edges, with BoltzTraP2's limit on the Fermi function's argument (fd._FD_XMAX) set to 60. For the second set, our script finds the mean squared velocity at each energy in bins of 0.005 meV, on up to eight randomly shifted k-meshes.", "BoltzTraP2 interpolated the bands from 512 k-points that symmetry leaves distinct, and misses further points near the edges by about 2 meV. The crystal's lattice planes lie up to 10.0 Å apart, so each k-point near a band edge was put on a line of 12 across the zone, at right angles to those planes. As a check, the sums were repeated with lines of half as many, and with a Fourier series that is smoother from one line to the next, each time with other random shifts. That changes the given tables of Seebeck coefficients and conductivities by 3% or less, with a coefficient's size taken as at least 86 μV/K and at most 500. Any that it changes by over 5%, or doesn't give, is null, as is an axis's coefficient wherever its conductivity is. So is any mass or power factor that rests on one, or itself changes by over 10%, or whose best doping isn't settled.", "The highest power factor is sought among the dopings of 10¹⁷ to 10²¹ per cm³ that give the coefficient the carriers' own sign, and leave the Fermi level within 0.5 eV of the gap. At 600 and 900 K it is still rising at one of those limits.", "The remaining notes are on the crystal's structure and ground state.", "The crystal lies 15 meV per atom above another structure of this formula, a measured one (COD 1528988) in space group P2_1/c."]}, "run_times": {"this_property": ["r²SCAN+SOC single point with band energies, 8 runs (24 atoms, 48 k-points): from 20 s (bands at 5 k-points) to 3.8 min (bands at 92 k-points) on 16 vCPUs, summing to 14 min.", "BoltzTraP2, band interpolation and Boltzmann transport, 3 runs (24 atoms, 23 bands): from 32 s to 45 s (both of those: 512 irreducible k-points) on 4 vCPUs (AMD EPYC), summing to 2.0 min.", "BoltzTraP2, band interpolation and search for valleys (24 atoms, 23 bands, 241 irreducible k-points): 7 s on 4 vCPUs (AMD EPYC).", "Together these used 3.8 vCPU-hours."]}}